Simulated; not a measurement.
{"formula": "RbBi3S5", "space_group": "Pnma", "property": "spin–orbit splittings at the band edges", "method": {"name": "r²SCAN with spin–orbit coupling", "program": "dft", "known_error": "In our tests on 11 semiconductors with no atom heavier than tellurium, r²SCAN's split-off energies were typically 5% under the measured ones (in Carrier and Wei, arXiv:cond-mat/0403409), while its gaps are usually too narrow, and its spin splittings have had only one test against measurement (Sakano et al., arXiv:1205.3005)."}, "notes": ["The bands, and so the gap, were made self-consistent with spin–orbit coupling, with no atom moved.", "The crystal has an inversion, which with time reversal keeps every level twofold, so no band's spins are split.", "Coordinates of k are in the reciprocal axes of the conventional cell.", "The remaining notes are on the crystal's structure and ground state.", "Without spin–orbit coupling, the gap in r²SCAN+rVV10 of a compound of Pb, Bi or Po can be far wider than the real one, as it is in PbTe and Bi₂Te₃.", "With spin–orbit coupling a gap in r²SCAN+rVV10 is usually too narrow, so it needn't be nearer the real one than the gap without."], "caution": "The crystal's structure or ground state is in some doubt; see the notes after the results.", "values": {"r²SCAN_gap_without_the_coupling_eV": 1.73, "r²SCAN_gap_with_the_coupling_eV": 1.31, "valence_top_at": "near k = (0, 0.32, 0)", "conduction_bottom_at": "near k = (0.38, 0, 0.04)", "valence_spin_splitting_meV": 0, "valence_spin_splitting_coefficient_α_eV_Å": 0, "conduction_spin_splitting_meV": 0, "conduction_spin_splitting_coefficient_α_eV_Å": 0}, "structure": {"cell": {"a": 11.758, "b": 4.063, "c": 21.107}, "sites": [["Rb", "4c", 0.0036, 0.25, 0.1083], ["Bi", "4c", 0.1317, 0.25, 0.6434], ["Bi", "4c", 0.1492, 0.25, 0.307], ["Bi", "4c", 0.324, 0.25, 0.9739], ["S", "4c", 0.0148, 0.25, 0.4191], ["S", "4c", 0.2151, 0.25, 0.8663], ["S", "4c", 0.2418, 0.25, 0.1875], ["S", "4c", 0.2996, 0.25, 0.5257], ["S", "4c", 0.4902, 0.25, 0.759]], "relaxed_in": "r²SCAN+rVV10", "starting_structure": "a calculated one from the Materials Cloud three-dimensional crystals database, as copied in the data set Massive Atomic Diversity"}, "ground_state": {"method": "r²SCAN+rVV10", "program": "dft", "energy_above_hull_meV_per_atom": 0, "magnetic_order": "none"}, "notes_on_the_results": {"notes": ["Without the coupling, neither edge is a threefold level that lies clear of the other bands, so no split-off energy is given.", "The remaining notes are on the crystal's structure and ground state.", "The ground state's band edges weren't searched for again with spin–orbit coupling, so its gap with that may be too wide."]}, "run_times": {"this_property": ["r²SCAN single point (36 atoms, 10 k-points): 30 s on 4 vCPUs (AMD EPYC).", "r²SCAN single point (36 atoms, 40 k-points): 18 s on 16 vCPUs (AMD EPYC).", "r²SCAN single point with band energies, 4 runs (36 atoms, 10 k-points): from 10 s (bands at 5 k-points) to 25 s (bands at 33 k-points) on 16 vCPUs (AMD EPYC), summing to 64 s.", "r²SCAN+SOC single point with band energies (36 atoms, 10 k-points, with a search for the band edges over many further k-points): 56 s on 16 vCPUs (AMD EPYC).", "Together these used 39 vCPU-minutes."]}}